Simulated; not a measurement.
{"material": "Li2PdSb", "space_group": "F-43m (216)", "method": "Plane-wave PAW DFT in our DFT code, on a perfect, fully ordered crystal, which may really be disordered, or stable only at another pressure or temperature. The main method, r²SCAN, relaxed it at 0 K within its space group, and searched its primitive cell for a lower electronic or magnetic state. Its Fermi surface is in r²SCAN, PBEsol, LAK (the meta-GGA of Lebeda, Aschebrock and Kümmel), HSE06 and r²SCAN with spin–orbit coupling, all from that structure and any moments, with no further search. Spin–orbit coupling is left out unless it's named. The interpolated bands were cut into sheets at a row of energies, for a thermal mean at 295 K, and Chambers's formula was summed over the electrons' semiclassical orbits on them, without magnetic breakdown. Except in any section on phonons, the scattering isn't calculated. Every state is assumed to have either the same mean free path λ or the same relaxation time, whose size then cancels from the weak-field Hall coefficient.", "definitions": "The Hall tensor R is that of E = (R B) × J, and is negative for electrons. Its mean is a third of its trace. The Hall density is 1/|eR|, from that mean, and counts the carriers only for a single round pocket. ρλ is the resistivity times an equal path, and its mean is that of the mean conductivity. The Hall mobility is the size of the mean R over the mean resistivity, so in an anisotropic metal it mixes directions. It's left out where the anisotropy is extreme, or puts it above the mobility for every choice of axes. The ballistic conductance is per area of the named plane. x lies along a, y in the plane of a and b, and z at right angles to both.", "tests": "Our tests, as shares of a Hall tensor's largest component (or of 0.5e-10 m³/C, if that is more), for assumed scattering: in the main method, finer meshes and sheets moved about 4,000 metals' tensors at 0 K by a median 0.3%, about one in 100 by over 10%, and the worst by 56%. Our own sum over the triangles stands in for the orbits where the usual sheets failed, where ρλ differs over tenfold between directions, or where the tensors at 0 and 295 K lie very far apart. In PBEsol, VASP with BoltzTraP2 repeated 131 cells of up to 8 atoms within a median 2.5% for equal paths and 5% for equal times, though a tenth were over about 20% off, and the worst 73%. The finer settings moved the mean transverse magnetoresistance at 100 T nm by a median 0.3% of itself and up to 20%, where it's over 0.001%. HSE06's k-mesh is twice as coarse as the others', and neither it nor the phonons' meshes were tested.", "lab_check": "Our Hall coefficients missed their lab check, which was fixed beforehand for equal paths. In 15 nonmagnetic compounds at room temperature, two of them silicides and none an aluminide, the main method's differed from the measured ones by a median 59%, with one sign wrong, and 5 of 14 elements' signs were wrong too. For equal times the compounds' differed by 57%, with no sign wrong. With the phonons' own scattering they differed by 39%, with no sign wrong, in the 14 that gave a value. Most of the measurements are of films or were read off figures, and three doubtful ones were left out. Other studies of three of our worst misses, which we looked for only afterwards, differ from those used by up to tenfold and lie nearer to ours, so these figures may overstate our errors up to twofold.", "series": ["Crystals in F-43m with 1+1 Li, 1 Sb and 1 X in the primitive cell: Hall coefficients", "Crystals in F-43m with 1+1 Li, 1 Pd and 1 X in the primitive cell: Hall coefficients"], "doubts": ["Some of these results are doubtful; see the notes after them."], "with_the_phonons'_scattering": {"method": "The linearised Boltzmann equation was solved at 295 K, at each functional's own 0 K lattice and without spin–orbit coupling, with harmonic phonons and their couplings from density-functional perturbation theory. It leaves out thermal expansion, anharmonicity, defects and all other scattering. The mean free path is ρλ over the resistivity, averaged over three axes.", "by_method": {"r²SCAN": {"Hall_coefficient_1e-10_m3_C": 2.44, "resistivity_uohm_cm": 14.1, "mean_free_path_nm": 8.3, "Hall_mobility_cm2_V_s": 17.0, "cell_lengths_A": [6.343, 6.343, 6.343]}, "PBEsol": {"Hall_coefficient_1e-10_m3_C": 2.37, "resistivity_uohm_cm": 13.1, "mean_free_path_nm": 8.8, "Hall_mobility_cm2_V_s": 18.0, "cell_lengths_A": [6.294, 6.294, 6.294]}, "RPBE": {"Hall_coefficient_1e-10_m3_C": 2.44, "resistivity_uohm_cm": 17.0, "mean_free_path_nm": 7.09, "Hall_mobility_cm2_V_s": 14.0, "cell_lengths_A": [6.454, 6.454, 6.454]}}, "the_resistivity's_lab_check": "This method missed its lab check. At room temperature the main method differed from the measured phonon-limited resistivities of 10 compounds by a factor of 1.6 on average (7 too low). Studies of one compound can differ by 70%. It differed from 16 less certain values, most of which include defects' resistance, by a factor of 1.9 on average (15 too low)."}, "Hall_coefficient_at_295_K_for_assumed_scattering_1e-10_m3_C": {"r²SCAN": {"equal_mean_free_paths": 2.55, "equal_relaxation_times": 2.22}, "PBEsol": {"equal_mean_free_paths": 2.47, "equal_relaxation_times": 2.16}, "LAK": {"equal_mean_free_paths": 2.57, "equal_relaxation_times": 2.23}, "HSE06": {"equal_mean_free_paths": 2.53, "equal_relaxation_times": 2.19}, "r²SCAN with spin–orbit coupling": {"equal_mean_free_paths": 2.65, "equal_relaxation_times": 2.2}}, "its_mean_for_equal_paths": {"sign": "All 5 methods with a value have it positive, though they share that assumption.", "range_across_methods_1e-10_m3_C": 0.18, "as_percent_of_their_mean_size": 7.0}, "from_that_mean": {"r²SCAN": {"sign": "as of holes", "Hall_density_1e22_per_cm3": 2.45, "Hall_density_per_atom": 0.391, "Hall_mobility_for_each_nm_of_path_cm2_V_s": 2.17}, "PBEsol": {"sign": "as of holes", "Hall_density_1e22_per_cm3": 2.53, "Hall_density_per_atom": 0.403, "Hall_mobility_for_each_nm_of_path_cm2_V_s": 2.12}, "LAK": {"sign": "as of holes", "Hall_density_1e22_per_cm3": 2.43, "Hall_density_per_atom": 0.388, "Hall_mobility_for_each_nm_of_path_cm2_V_s": 2.19}, "HSE06": {"sign": "as of holes", "Hall_density_1e22_per_cm3": 2.46, "Hall_density_per_atom": 0.393, "Hall_mobility_for_each_nm_of_path_cm2_V_s": 2.16}, "r²SCAN with spin–orbit coupling": {"sign": "as of holes", "Hall_density_1e22_per_cm3": 2.35, "Hall_density_per_atom": 0.375, "Hall_mobility_for_each_nm_of_path_cm2_V_s": 2.22}}, "by_band_in_r²SCAN_for_equal_paths": {"about": "The bands near the Fermi level, upwards in energy, but for those with next to no part. Two that a screw axis sticks together on a face of the zone count as one.", "bands": [{"percent_of_the_conductivity": 10.1, "part_of_the_mean_Hall_coefficient_1e-10_m3_C": 0.589}, {"percent_of_the_conductivity": 36.6, "part_of_the_mean_Hall_coefficient_1e-10_m3_C": 1.38}, {"percent_of_the_conductivity": 53.2, "part_of_the_mean_Hall_coefficient_1e-10_m3_C": 0.58}]}, "magnetoresistance": {"about": "The rise of the resistivity in a field, in % and to no finer than 0.001, for equal paths. It depends only on the field times the path. A mean is over fields and currents along x, y and z. These values have no lab check.", "transverse_mean": {"r²SCAN": {"100 T nm": 0.53, "1000 T nm": 18.0}, "PBEsol": {"100 T nm": 0.54, "1000 T nm": 19.0}, "LAK": {"100 T nm": 0.51, "1000 T nm": 18.0}, "HSE06": {"100 T nm": 0.51, "1000 T nm": 18.0}, "r²SCAN with spin–orbit coupling": {"100 T nm": 0.41, "1000 T nm": 18.0}}, "longitudinal_mean": {"r²SCAN": {"100 T nm": 0.47, "1000 T nm": 16.0}, "PBEsol": {"100 T nm": 0.5, "1000 T nm": 16.0}, "LAK": {"100 T nm": 0.45, "1000 T nm": 16.0}, "HSE06": {"100 T nm": 0.45, "1000 T nm": 16.0}, "r²SCAN with spin–orbit coupling": {"100 T nm": 0.38, "1000 T nm": 15.0}}}, "Fermi_surface": {"r²SCAN": {"rho_lambda_1e-16_ohm_m2": 11.7, "mean_speed_1e5_m_s": 8.65, "ballistic_conductance_1e15_S_m2": {"(001)": 0.624, "(110)": 0.632, "(111)": 0.659}}, "PBEsol": {"rho_lambda_1e-16_ohm_m2": 11.7, "mean_speed_1e5_m_s": 8.36, "ballistic_conductance_1e15_S_m2": {"(001)": 0.631, "(110)": 0.635, "(111)": 0.66}}, "LAK": {"rho_lambda_1e-16_ohm_m2": 11.7, "mean_speed_1e5_m_s": 8.85, "ballistic_conductance_1e15_S_m2": {"(001)": 0.622, "(110)": 0.631, "(111)": 0.66}}, "HSE06": {"rho_lambda_1e-16_ohm_m2": 11.7, "mean_speed_1e5_m_s": 9.85, "ballistic_conductance_1e15_S_m2": {"(001)": 0.624, "(110)": 0.632, "(111)": 0.66}}, "r²SCAN with spin–orbit coupling": {"rho_lambda_1e-16_ohm_m2": 12.0, "mean_speed_1e5_m_s": 8.47, "ballistic_conductance_1e15_S_m2": {"(001)": 0.609, "(110)": 0.619, "(111)": 0.649}}}, "at_0_K": {"Hall_coefficient_1e-10_m3_C": {"r²SCAN": {"equal_mean_free_paths": 2.54, "equal_relaxation_times": 2.22}}, "largest_change_of_a_component_with_finer_meshes_and_sheets_in_r²SCAN": {"equal_mean_free_paths": {"1e-10_m3_C": 0.002, "percent_of_the_largest_component": 0.1}, "equal_relaxation_times": {"1e-10_m3_C": 0.002, "percent_of_the_largest_component": 0.1}}}, "copper_calculated_likewise": {"Hall_coefficient_at_295_K_1e-10_m3_C": {"with_the_phonons'_scattering": {"r²SCAN": -0.399, "PBEsol": -0.389, "RPBE": -0.477}, "equal_mean_free_paths": {"r²SCAN": -0.357, "PBEsol": -0.358, "LAK": -0.35, "HSE06": -0.375}, "equal_relaxation_times": {"r²SCAN": -0.452, "PBEsol": -0.453, "LAK": -0.444, "HSE06": -0.472}}, "transverse_magnetoresistance_at_100_T_nm_percent": {"r²SCAN": 0.027, "PBEsol": 0.027, "LAK": 0.027, "HSE06": 0.028}}, "structure_in_r²SCAN": {"conventional_cell": {"lengths_A": [6.3431, 6.3431, 6.3431], "angles_deg": [90.0, 90.0, 90.0]}, "primitive_vectors_A": [[0.0, 3.1715, 3.1715], [3.1715, 0.0, 3.1715], [3.1715, 3.1715, 0.0]], "fractional_sites": [["Li", 0.0, 0.0, 0.0], ["Li", 0.25, 0.25, 0.25], ["Pd", 0.5, 0.5, 0.5], ["Sb", 0.75, 0.75, 0.75]]}, "notes_on_the_results": {"doubts": ["In HSE06 the program warned of a possible lower state, with a gap or unpaired spins, though true metals can get that warning too. None was searched for."]}, "run_times": ["r²SCAN relaxation of the crystal, with a search for lower electronic states, in our DFT code (4 atoms): 21 s on 32 vCPUs (AMD EPYC).", "r²SCAN Fermi sheets at 295 K, with their orbits in a magnetic field, in our DFT code (4 atoms): 123 s on 16 vCPUs (AMD EPYC 9755).", "r²SCAN Fermi sheets at 0 K, with their orbits in a magnetic field, in our DFT code, 2 runs (4 atoms): 17 s each on 16 vCPUs (AMD EPYC, Intel Xeon).", "PBEsol Fermi sheets at 295 K, with their orbits in a magnetic field, in our DFT code (4 atoms): 141 s on 16 vCPUs (Intel Xeon).", "LAK Fermi sheets at 295 K, with their orbits in a magnetic field, in our DFT code (4 atoms): 50 s on 16 vCPUs (Intel Xeon).", "HSE06 Fermi sheets at 295 K, with their orbits in a magnetic field, in our DFT code (4 atoms): 58 s on 16 vCPUs (Intel Xeon).", "r²SCAN with spin–orbit coupling Fermi sheets at 295 K, with their orbits in a magnetic field, in our DFT code (4 atoms): 70 s on 16 vCPUs (Intel Xeon).", "r²SCAN phonons and their Hall coefficient, in our DFT code (4 atoms): 204 s on 32 vCPUs (AMD EPYC).", "PBEsol relaxation of the crystal, with a search for lower electronic states, in our DFT code (4 atoms): 14 s on 32 vCPUs (AMD EPYC).", "PBEsol phonons and their Hall coefficient, in our DFT code (4 atoms): 150 s on 32 vCPUs (AMD EPYC).", "RPBE relaxation of the crystal, with a search for lower electronic states, in our DFT code (4 atoms): 28 s on 32 vCPUs (Intel Xeon).", "RPBE phonons and their Hall coefficient, in our DFT code (4 atoms): 327 s on 32 vCPUs (AMD EPYC 9755)."]}